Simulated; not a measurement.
{"formula": "C12H10Cl2N2O4Pd", "space_group": "P-1", "property": "band gap", "method": {"name": "HSE06, without phonons or spin–orbit coupling, but for the values that name the coupling", "program": "dft", "known_error": ""}, "notes": ["If this gap lies between the filled and the empty d levels of Pd, excitations within that shell can absorb light far below it.", "HSE06's band edges were sought on its k-mesh, at points where the ground state's bands lie at or near their edges, and where its own levels pointed to a narrower gap. So a place that symmetry doesn't fix is usually taken from those bands, and is only rough.", "Coordinates of k are in the reciprocal axes of the conventional cell."], "structure": {"cell": {"a": 3.773, "b": 7.52, "c": 12.157, "alpha": 75.25, "beta": 91.82, "gamma": 80.61}, "sites": [["N", "2i", 0.0292, 0.9025, 0.8602], ["H", "2i", -0.0193, 0.5035, 0.7919], ["H", "2i", 0.1405, 0.339, 0.0535], ["H", "2i", 0.185, 0.1402, 0.7622], ["H", "2i", 0.3208, 1.0033, 0.5974], ["H", "2i", 0.3495, 0.4056, 0.5602], ["Pd", "1a", 0, 0, 0], ["C", "2i", 0.0368, 0.27, 0.1321], ["C", "2i", 0.0292, 0.6446, 0.7807], ["C", "2i", 0.1426, 1.0008, 0.7632], ["C", "2i", 0.1687, 0.7404, 0.6831], ["C", "2i", 0.2162, 0.9237, 0.6727], ["C", "2i", 0.2925, 0.6431, 0.5958], ["O", "2i", 0.2237, 0.4733, 0.6144], ["O", "2i", 0.4579, 0.7163, 0.5154], ["Cl", "2i", 0.3806, 0.7313, 0.1023]], "relaxed_in": "r²SCAN+rVV10", "starting_structure": "a measured one from the Crystallography Open Database"}, "values": {"band_gap_eV": 2.74, "gap_type": "indirect", "valence_top_at": "zone-boundary point k = (0.5, 0.5, 0.5)", "conduction_bottom_at": "near k = (0.14, −0.04, 0.34)", "least_direct_gap_eV": 2.83, "least_direct_gap_at": "near k = (0.51, 0.22, 0.39)", "band_gap_with_spin_orbit_eV": 2.71}, "ground_state": {"method": "r²SCAN+rVV10", "program": "dft", "energy_above_hull_meV_per_atom": 204, "band_gap_eV": 1.56, "magnetic_order": "none"}, "notes_on_the_results": {"notes": ["The gap with spin–orbit coupling is HSE06's, less the 0.03 eV that the coupling takes from the gap in r²SCAN on this structure.", "The remaining notes are on the crystal's structure and ground state.", "Its volume ends 7% smaller than in the measured structure from which it began. The calculation leaves out thermal and zero-point expansion."]}, "run_times": {"this_property": ["HSE06 single point with band energies (31 atoms, 30 k-points, bands at 10 k-points): 29 s on 16 vCPUs (AMD EPYC).", "r²SCAN single point, 2 runs (31 atoms): 6 s (30 k-points) and 13 s (150 k-points) on 16 vCPUs (AMD EPYC).", "r²SCAN single point with band energies, 2 runs (31 atoms, 30 k-points): 7 s (bands at 67 k-points) and 15 s (bands at 141 k-points) on 16 vCPUs (AMD EPYC).", "r²SCAN+SOC single point with band energies (31 atoms, 30 k-points, with a search for the band edges over many further k-points): 18 s on 16 vCPUs (AMD EPYC).", "Together these used 23 vCPU-minutes.", "Of these, the runs added for a study of the band edges with spin–orbit coupling (methods run: r²SCAN, r²SCAN+SOC) used 16 vCPU-minutes.", "A calculation may also rest on runs that weren't added for it."]}}